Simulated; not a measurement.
{"formula": "TiVRu2", "space_group": "Fm-3m", "property": "plasma frequency and Fermi velocity", "method": {"name": "r²SCAN", "program": "The DFT code and BoltzTraP2 26.3.1", "known_error": "In our tests on 28 metals, its plasma frequencies missed the measured ones by 13% in the median and were mostly too high, most of all in the magnets Fe and FeSn, at 1.7 and 2.6 times the measured."}, "notes": ["BoltzTraP2 interpolated the bands from 2816 irreducible k-points. The sums over the Fermi surface are at 300 K, without spin–orbit coupling, averaged over magnetic domains. The plasma frequency is Drude's, unscreened. All electrons are taken to have one mean free path λ, which isn't calculated. Correlations that make electrons heavier are left out.", "These are the figures of the magnetic order that is given, and can change much with that order.", "The remaining notes are on the crystal's structure and ground state.", "r²SCAN can give a metal moments that are too large, or that the real one lacks, and can choose the wrong order."], "caution": "The crystal's structure or ground state is in some doubt; see the notes after the results.", "values": {"plasma_frequency_eV": 3.15, "rms_fermi_velocity_1e5_m_per_s": 2.7, "resistivity_times_mean_free_path_1e-16_ohm_m2": 15.0}, "structure": {"cell": {"a": 6.056}, "sites": [["Ti", "4a", 0, 0, 0], ["V", "4b", 0.5, 0.5, 0.5], ["Ru", "8c", 0.25, 0.25, 0.25]], "relaxed_in": "r²SCAN", "starting_structure": "a calculated one from the Materials Project"}, "ground_state": {"method": "r²SCAN", "program": "dft", "energy_above_hull_meV_per_atom": 38, "magnetic_order": "antiferromagnetic"}, "notes_on_the_results": {"notes": ["On their own k-mesh, these sums have 0.72 states per eV and atom at the Fermi level.", "The remaining notes are on the crystal's structure and ground state.", "In its magnetic order, a distortion strains the crystal by up to 0.4%, which is averaged out in the structure that is given."]}, "run_times": {"this_property": ["r²SCAN single point with band energies, 14 runs (8 atoms, 2,048 k-points, spin-polarised): from 21 s (bands at 75 k-points) to 38 s (bands at 320 k-points) on 16 vCPUs (AMD EPYC), summing to 6.6 min.", "BoltzTraP2, band interpolation and Boltzmann transport, 5 runs (8 atoms, 18 bands): from 7 s (75 irreducible k-points) to 80 s (2,816 irreducible k-points) on 4 vCPUs (AMD EPYC), summing to 2.4 min.", "Together these used 1.9 vCPU-hours."]}}